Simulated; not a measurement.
{"formula": "Rb2Pb3Br8", "space_group": "C2/m", "property": "band gap", "method": {"name": "HSE06, without phonons or spin–orbit coupling, but for the values that name the coupling", "program": "dft", "known_error": "In our tests on ten halides of Tl or Pb, HSE06 without spin–orbit coupling missed the measured gap by 0.3 eV on average, either way."}, "notes": ["HSE06's band edges were sought on its k-mesh, at points where the ground state's bands lie at or near their edges, and where its own levels pointed to a narrower gap. So a place that symmetry doesn't fix is usually taken from those bands, and is only rough.", "The change that spin–orbit coupling makes to the gap is from HSE06 made self-consistent with it.", "In our tests on five halides of Tl or Pb, HSE06's gap with the coupling was 0.4 to 1.0 eV narrower than the measured one.", "Coordinates of k are in the reciprocal axes of the conventional cell."], "values": {"band_gap_eV": 3.87, "gap_type": "indirect", "valence_top_at": "near k = (0, 0.49, 0)", "conduction_bottom_at": "zone-boundary point k = (1, 0, 0)", "least_direct_gap_eV": 3.96, "least_direct_gap_at": "zone-boundary point k = (1, 0, 0)", "band_gap_with_spin_orbit_eV": 3.38, "least_direct_gap_with_spin_orbit_eV": 3.45}, "structure": {"cell": {"a": 16.451, "b": 8.817, "c": 7.657, "beta": 108.3}, "sites": [["Rb", "4i", 0.2642, 0, 0.8314], ["Pb", "2a", 0, 0, 0], ["Pb", "4h", 0, 0.259, 0.5], ["Br", "4i", 0.1108, 0, 0.403], ["Br", "4i", 0.3827, 0, 0.542], ["Br", "8j", 0.1095, 0.236, 0.898]], "relaxed_in": "r²SCAN+rVV10", "starting_structure": "a calculated one from the Open Quantum Materials Database"}, "ground_state": {"method": "r²SCAN+rVV10", "program": "dft", "energy_above_hull_meV_per_atom": 57, "band_gap_eV": 3.39, "band_gap_with_spin_orbit_eV": 2.9, "magnetic_order": "none"}, "run_times": {"this_property": ["HSE06 single point with band energies, 2 runs (13 atoms): 23 s (12 k-points, bands at 6 k-points) and 27 s (9 k-points, bands at 2 k-points) on 16 vCPUs (Intel Xeon).", "HSE06+SOC single point with band energies (13 atoms, 9 k-points, bands at 2 k-points): 26 s on 32 vCPUs (AMD EPYC).", "Together these used 27 vCPU-minutes."]}}